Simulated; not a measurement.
{"formula": "La8CoRu2", "space_group": "C2/m", "property": "Bader charges", "method": {"name": "r²SCAN, with Bader's analysis of the density", "program": "our DFT code", "known_error": "In our tests on over 100 crystals, our DFT code's and VASP's mean charges of an element differed by 0.01 e in the median, and by about 0.3 e at most, in perchlorates, where our DFT code's match a calculation with all the electrons."}, "notes": ["Sites are numbered by element in the order of the structure's list, and are given only where an element's atoms differ by 0.05 e or more.", "A Bader charge is not an oxidation state: in a salt it's usually smaller, and in an alloy it also counts how the atoms share the space.", "Our own script averages the atoms' charges, and gives any maximum of the density on a bond between two like atoms of a non-metal or metalloid to those atoms.", "Electrons between the atoms, as in an electride, count as an atom's unless the density has a maximum there.", "The remaining notes are on the crystal's structure and ground state.", "r²SCAN puts the magnetic metals Cr, Fe and Co too low in energy beside many of their compounds, so one that has been made can seem unstable, most of all where that element is among its competing phases."], "structure": {"cell": {"a": 12.451, "b": 8.829, "c": 6.562, "beta": 102.94}, "sites": [["La", "4i", 0.155, 0, 0.7949], ["La", "4i", 0.4109, 0, 0.2291], ["La", "8j", 0.1282, 0.2068, 0.2876], ["Co", "2a", 0, 0, 0], ["Ru", "4i", 0.3183, 0, 0.6073]], "relaxed_in": "r²SCAN", "starting_structure": "a calculated one from the Alexandria database"}, "values": {"mean_charges_e": {"La": 0.7, "Co": -1.63, "Ru": -1.98}, "charges_of_unlike_sites_e": {"La1": 0.51, "La2": 0.75, "La3": 0.77}, "mean_basin_volumes_Å3": {"La": 32.5, "Co": 26.5, "Ru": 32.4}}, "ground_state": {"method": "r²SCAN", "program": "our DFT code", "energy_above_hull_meV_per_atom": 71, "magnetic_order": "none"}, "repeats": [{"of": "Bader's analysis", "report": ["The program critic2 divided VASP's r²SCAN density of our DFT code's structure among the atoms by Bader's method.", "Bader charges, in e, as each element's mean: La +0.69, Co −1.59 and Ru −1.96.", "Where an element's atoms differ, their charges by site are: La1 +0.47, La2 +0.74 and La3 +0.77."]}], "run_times": {"this_property": ["Our DFT code, r²SCAN single point with Bader charges (11 atoms, 288 k-points): 28 s on 16 vCPUs (AMD EPYC)."]}}